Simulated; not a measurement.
{"formula": "CaScGa2", "space_group": "Amm2", "property": "plasma frequency and Fermi velocity", "method": {"name": "r²SCAN", "program": "The DFT code and BoltzTraP2 26.3.1", "known_error": "In our tests on 28 metals, its plasma frequencies missed the measured ones by 13% in the median and were mostly too high, most of all in the magnets Fe and FeSn, at 1.7 and 2.6 times the measured."}, "notes": ["BoltzTraP2 interpolated the bands from 369 irreducible k-points. The sums over the Fermi surface are at 300 K, without spin–orbit coupling. The plasma frequency is Drude's, unscreened. All electrons are taken to have one mean free path λ, which isn't calculated. Correlations that make electrons heavier are left out."], "values": {"plasma_frequency_eV": 2.6, "rms_fermi_velocity_1e5_m_per_s": 3.73, "resistivity_times_mean_free_path_1e-16_ohm_m2": 29.9, "lowest_plasma_frequency_eV": 1.17, "highest_plasma_frequency_eV": 4.01, "resistivity_times_mean_free_path_along_best_axis_1e-16_ohm_m2": 12.9, "resistivity_times_mean_free_path_along_worst_axis_1e-16_ohm_m2": 101}, "structure": {"cell": {"a": 4.069, "b": 4.139, "c": 10.836}, "sites": [["Ca", "2a", 0, 0, 0], ["Sc", "2b", 0.5, 0, 0.2774], ["Ga", "2a", 0, 0, 0.7231], ["Ga", "2b", 0.5, 0, 0.5796]], "relaxed_in": "r²SCAN", "starting_structure": "a calculated one from the Open Quantum Materials Database"}, "ground_state": {"method": "r²SCAN", "program": "dft", "energy_above_hull_meV_per_atom": 70, "magnetic_order": "none"}, "notes_on_the_results": {"notes": ["The plasma frequency is 4.01 eV along b, 1.67 along a and 1.17 along c, with a root mean square of 2.60. On their own k-mesh, these sums have 0.42 states per eV and atom at the Fermi level.", "The resistivity times λ is 12.9 × 10⁻¹⁶ Ω m² along b, 77.1 along a and 101 along c, with a harmonic mean of 29.9."]}, "run_times": {"this_property": ["r²SCAN single point with band energies, 3 runs (4 atoms, 480 k-points): from 16 s (bands at 369 k-points) to 29 s (bands at 320 k-points) on 4 vCPUs (Intel Xeon), summing to 74 s.", "BoltzTraP2, band interpolation and Boltzmann transport, 2 runs (4 atoms, 6 bands): 3 s (156 irreducible k-points) and 5 s (369 irreducible k-points) on 4 vCPUs (AMD EPYC).", "Together these used 5.5 vCPU-minutes."]}}